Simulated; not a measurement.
{"formula": "Ca3PtIn5", "space_group": "P-62m", "property": "Bader charges", "method": {"name": "r²SCAN, with Bader's analysis of the density", "program": "our DFT code", "known_error": "In our tests on over 100 crystals, our DFT code's and VASP's mean charges of an element differed by 0.01 e in the median, and by about 0.3 e at most, in perchlorates, where our DFT code's match a calculation with all the electrons."}, "notes": ["Sites are numbered by element in the order of the structure's list, and are given only where an element's atoms differ by 0.05 e or more.", "A Bader charge is not an oxidation state: in a salt it's usually smaller, and in an alloy it also counts how the atoms share the space.", "Our own script averages the atoms' charges, and gives any maximum of the density on a bond between two like atoms of a non-metal or metalloid to those atoms.", "Electrons between the atoms, as in an electride, count as an atom's unless the density has a maximum there.", "The values leave out spin–orbit coupling."], "values": {"mean_charges_e": {"Ca": 1.35, "Pt": -1.57, "In": -0.5}, "charges_of_unlike_sites_e": {"In1": -1.11, "In2": -0.09}, "mean_basin_volumes_Å3": {"Ca": 14.8, "Pt": 28.1, "In": 30.8}}, "structure": {"cell": {"a": 7.974, "c": 4.111}, "sites": [["Ca", "3f", 0.3883, 0, 0], ["Pt", "1a", 0, 0, 0], ["In", "2d", "1/3", "2/3", 0.5], ["In", "3g", 0.7573, 0, 0.5]], "relaxed_in": "r²SCAN", "starting_structure": "a calculated one from the Alexandria database"}, "ground_state": {"method": "r²SCAN", "program": "our DFT code", "energy_above_hull_meV_per_atom": 44, "magnetic_order": "none"}, "run_times": {"this_property": ["Our DFT code, r²SCAN single point with Bader charges (9 atoms, 588 k-points): 35 s on 4 vCPUs (AMD EPYC)."]}}